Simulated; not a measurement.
{"material": "amorphous Ta₂O₅", "defect": "Nb in place of Ta", "method": "These results are calculated by density functional theory, in the hybrid HSE06 unless a key names another functional. The film is modelled by 6 periodic cells, with no surface, which were chosen from 8 for a low energy and a wide gap. First the learned potential PET-MAD-S 1.6 quenched them from the melt at about 70 K/ps, with springs to keep hot anions from pairing. r²SCAN then aged each by keeping whichever of over 100 local disturbances lowered it, and r²SCAN+rVV10 relaxed it to zero stress. Plain r²SCAN then relaxed its atoms once more. Each site is a random Ta atom of a cell. The film only relaxes about the defect, and isn't melted or annealed with it, so an impurity that was there during growth may be bonded otherwise. Our plane-wave PAW DFT code relaxed each charge at fixed volume and spin, first in r²SCAN (500 eV) from distorted starts and from the neighbouring charges' structures, and then in HSE06 (450 eV) from the best of those, at Γ. Spin–orbit coupling and zero-point motion are left out. Charged cells have Kumagai and Oba's correction, and vertical levels that of Gake et al., both in our own code, with the film's dielectric constants from perturbation theory in r²SCAN, at Γ in one to three of its cells.", "known_error": "In our tests, mostly on vacancies, H and main-group guests in oxides and nitrides, a site's thermodynamic level in HSE06 moved by 0.05 eV in VASP at the same structures (root mean square), by 0.2 in a cell four times as large, and by 0.2 with 60% more starts, which moved a mean of six sites by 0.1. Most hardly moved, and a few by 1 eV or more. Those starts moved HSE06's vertical levels by 0.4 eV, and formation energies in both HSE06 and r²SCAN by 0.2, apart from two sites in Si₃N₄. Where we compared them, HSE06's gaps of such cells lay from about 1.5 eV under measured ones (SiO₂ and AlN) to about 1 over (Nb₂O₅), so whether a level near an edge is in a real film's gap isn't settled.", "check_against_measurements": "In HSE06, eleven vertical levels in amorphous oxides were 0.9 eV from measured absorption, photoemission and detrapping energies (root mean square), which misses our bar of 0.6, though an absorption also has the attraction that these leave out. The error in a change was 1.2 eV, against 2.1 for predicting none. HSE06's thermodynamic levels in two silicate glasses failed against redox potentials in melts: under 80% of pairs were in order, and changes were worse than predicting none. A melt compensates each charge and these cells don't, and the errors follow the defect's charge, by about 1 eV for each unit.", "definitions": "A level is the Fermi level at which two relaxed charges are equal in energy, whatever barrier lies between them. A vertical level keeps the atoms of its first charge, and has no attraction between electron and hole. Each method's edges are its own highest filled and lowest empty levels of the same cell with nothing added. They can be tail states, and they and the film's own traps can lie on the miscoordinated atoms that a fast quench leaves. U is the level at which a charge gains an electron less that at which it loses one. It is given only at sites where every carrier is on or beside the defect, and the spin on the Nb changes in both steps with no bond between anions made or broken, so its mean needn't be the difference of the mean levels. A carrier counts as spread if under about half of it lies in a sphere of 15 atoms' volume. So small a cell can't hold a shallow, hydrogen-like state. A state with no unpaired electron is spin-restricted. Each method has its own state of each charge, which is the lowest that it found, except that one with a spread carrier has to be 0.7 eV lower to count, and one with a carrier trapped elsewhere 0.5 eV. Charges that weren't tried can be lower, as the film itself can trap further carriers. A bond is any contact within 0.45 Å of the covalent radii's sum that no third atom bridges at over 80°. Formation energies have the Fermi level at the method's own valence edge, and exchange atoms with bcc Nb and bcc Ta. They leave out what the glass itself gained, where undoing the defect shows a gain. If the Nb held all the change, its formal valence would be the charge plus 5. An atom's spin or share is that in its Voronoi cell.", "charges_tried": ["+1", "0", "−1", "−2"], "site": "3 of 6", "place_angstrom": [5.32, 2.56, 7.62], "bonds_of_the_Ta_that_was_there_in_r2scan": "O at 1.90, O at 1.93, O at 1.93, O at 2.02, O at 2.08, O at 2.14 Å", "the_host_cells_atoms_by_number_of_bonds_in_r2scan": {"O": {"2": 53, "3": 22}, "Ta": {"5": 11, "6": 16, "7": 3}}, "structure_before_relaxing_made_from_the_r2scan_host": {"lattice_angstrom": [[11.624, -0.407, 0.183], [-0.397, 11.579, -0.076], [0.184, -0.077, 10.814]], "positions_angstrom": {"O1": [2.91, 5.74, 5.23], "O2": [9.47, 3.87, 9.41], "O3": [9.46, 6.57, 5.04], "O4": [4.05, 11.35, 11.11], "O5": [1.87, 8.79, 4.01], "O6": [4.8, 4.68, 3.79], "O7": [8.58, 9.22, 6.25], "O8": [9.9, 10.97, 2.96], "O9": [0.18, 5.49, 5.6], "O10": [2.19, 9.93, 1.69], "O11": [-0.23, 8.32, 6.18], "O12": [9.39, 3.57, 1.46], "O13": [-0.16, 4.14, 3.32], "O14": [2.23, 11.22, 5.72], "O15": [3.24, 1.93, 1.43], "O16": [4.48, 6.99, 6.96], "O17": [4.44, 8.81, 9.88], "O18": [5.48, 8.97, 5.09], "O19": [1.56, 3.87, 1.14], "O20": [4.92, 6.21, 9.63], "O21": [5.24, 0.93, 8.6], "O22": [9.74, 9.31, 0.92], "O23": [8.48, 1.84, 3.33], "O24": [10.16, 2.31, 7.24], "O25": [7.59, 8.34, 3.46], "O26": [4.18, 1.59, 3.75], "O27": [10.09, -0.37, 7.92], "O28": [4.41, 3.44, 9.27], "O29": [1.49, 6.33, 2.96], "O30": [11.2, 1.51, 1.53], "O31": [-0.09, 6.08, 8.19], "O32": [5.13, 4.33, 6.66], "O33": [-0.27, 8.4, 2.58], "O34": [5.94, 2.55, 2.35], "O35": [7.23, 10.84, 2.43], "O36": [6.73, 3.68, 8.77], "O37": [1.76, 13.21, -1.05], "O38": [2.32, 7.27, 9.05], "O39": [6.88, 7.98, 7.79], "O40": [6.9, 8.16, 10.64], "O41": [7.65, 4.67, 3.51], "O42": [7.25, 4.02, 0.59], "O43": [9.58, 0.05, 10.85], "O44": [4.47, 10.83, 3.06], "O45": [11.07, 4.9, 0.4], "O46": [9.02, 6.4, 2.07], "O47": [0.69, 7.58, 11.17], "O48": [9.08, 4.74, 6.98], "O49": [2.39, 8.75, 6.8], "O50": [6.99, 10.84, 4.9], "O51": [8.37, 1.56, 9.04], "O52": [4.29, 4.05, 0.85], "O53": [3.9, 2.04, 6.41], "O54": [9.53, 7.35, 7.84], "O55": [-0.35, 10.74, 5.89], "O56": [5.95, 5.96, 11.87], "O57": [0.88, 0.93, 7.91], "O58": [3.18, -1.08, 8.9], "O59": [7.08, 11.04, 7.51], "O60": [3.07, 7.34, 1.13], "O61": [5.25, 8.53, 2.11], "O62": [0.72, -0.31, 0.19], "O63": [7.61, 5.75, 9.79], "O64": [0.04, 9.92, 8.49], "O65": [0.96, 2.04, 5.49], "O66": [4.92, 9.73, 7.63], "O67": [6.52, 6.42, 5.03], "O68": [2.02, 0.41, 3.39], "O69": [6.92, -0.78, 10.13], "O70": [1.96, 4.55, 9.61], "O71": [7.03, 2.34, 6.74], "O72": [9.84, 0.5, 5.37], "O73": [8.9, 9.35, 9.11], "O74": [9.72, 6.78, 10.38], "O75": [2.49, 3.43, 3.85], "Ta76": [10.29, 7.63, 1.27], "Ta77": [10.3, 11.22, 1.13], "Ta78": [0.98, 6.12, 9.67], "Ta79": [8.75, 0.09, 3.91], "Ta80": [5.81, 4.73, 10.26], "Ta81": [4.82, 5.68, 5.52], "Ta82": [10.14, 9.24, 7.38], "Ta83": [10.43, 6.03, 6.7], "Ta84": [1.26, 9.54, 5.57], "Ta85": [11.37, 3.35, 1.74], "Ta86": [1.44, 5.05, 4.26], "Ta87": [9.15, 4.9, 10.83], "Ta88": [5.12, -0.74, 9.55], "Ta89": [1.64, 8.18, 2.1], "Ta90": [2.95, 3.08, 10.59], "Ta91": [7.98, 7.63, 9.27], "Ta92": [4.91, 7.6, 0.51], "Ta93": [6.03, 9.7, 3.36], "Ta94": [8.53, -0.27, 9.2], "Ta95": [7.65, 3.27, 2.39], "Ta96": [1.54, -0.26, 9.19], "Ta97": [6.67, 9.5, 6.53], "Ta98": [4.18, 3.25, 2.73], "Ta99": [2.67, 1.37, 5.02], "Ta100": [3.47, 0.06, 2.2], "Ta101": [11.16, 0.83, 6.7], "Ta102": [8.04, 6.6, 3.88], "Ta103": [8.47, 3.08, 7.84], "Ta104": [3.69, 8.22, 8.07], "Nb105": [5.32, 2.56, 7.62]}}, "gap_in_hse06_ev": 4.79, "gap_in_r2scan_ev": 3.71, "levels": [{"charges": "+1/0", "above_valence_edge_in_hse06_ev": 0.72, "below_conduction_edge_in_hse06_ev": 4.07, "above_valence_edge_in_r2scan_ev": -0.04, "notes_on_hse06": ["Here the spin changes on the atoms beside the Nb, and hardly on the Nb itself."]}, {"charges": "0/−1", "above_valence_edge_in_hse06_ev": 4.12, "below_conduction_edge_in_hse06_ev": 0.67, "above_valence_edge_in_r2scan_ev": 3.38}, {"charges": "−1/−2", "above_valence_edge_in_hse06_ev": 5.15, "below_conduction_edge_in_hse06_ev": -0.35, "above_valence_edge_in_r2scan_ev": 4.05, "notes_on_hse06": ["Here it lies above the conduction edge, so charge −2 is at best metastable."]}], "vertical_levels": [{"from_charge": "+1", "to_charge": "0", "above_valence_edge_in_hse06_ev": 2.61, "below_conduction_edge_in_hse06_ev": 2.19}, {"from_charge": "0", "to_charge": "−1", "above_valence_edge_in_hse06_ev": 4.83, "below_conduction_edge_in_hse06_ev": -0.04, "notes_on_hse06": ["Here it lies within the conduction band."]}, {"from_charge": "−1", "to_charge": "0", "above_valence_edge_in_hse06_ev": 3.25, "below_conduction_edge_in_hse06_ev": 1.55}, {"from_charge": "−2", "to_charge": "−1", "above_valence_edge_in_hse06_ev": 4.82, "below_conduction_edge_in_hse06_ev": -0.02, "notes_on_hse06": ["Here it lies within the conduction band."]}], "u_by_charge_in_hse06_ev": {"−1": 1.03}, "states_in_hse06": [{"charge": "+1", "unpaired_electrons": 1, "carriers": "on or beside the defect", "lowest_of_the_charges_tried_at_fermi_levels": "below 0.72 eV", "formation_energy_in_r2scan_ev": 0.75, "correction_included_in_hse06_ev": 0.05, "bonds_of_the_added_Nb": "O at 1.86, O at 1.89, O at 1.98, O at 2.02, O at 2.08, O at 2.12 Å", "atoms_with_most_spin": [{"atom": "O53", "spin": 0.9, "from_the_added_atom_angstrom": 2.1, "bonds": "Nb at 2.12, Ta at 2.22 Å"}], "other_minima": [{"uncorrected_energy_over_this_in_hse06_ev": -0.19, "unpaired_electrons": 1, "carriers": "some trapped elsewhere in the film"}, {"uncorrected_energy_over_this_in_hse06_ev": 0.48, "unpaired_electrons": 1}], "unpaired_electrons_tried_in_either_method": [1], "starts": {"HSE06": 4, "r²SCAN": 8}, "largest_force_ev_per_angstrom": 0.014, "relaxed_positions_of_atoms_that_moved_over_0.15_angstrom": {"O16": [4.52, 6.83, 6.95], "O32": [4.97, 4.09, 6.5], "O58": [3.17, -0.92, 8.86], "O68": [1.95, 0.43, 3.25], "Ta99": [2.53, 1.32, 4.8], "Ta104": [3.77, 8.08, 8.06], "Nb105": [5.46, 2.59, 7.7]}}, {"charge": "0", "unpaired_electrons": 0, "lowest_of_the_charges_tried_at_fermi_levels": "above 0.72 eV and below 4.12 eV", "formation_energy_in_r2scan_ev": 0.71, "bonds_of_the_added_Nb": "O at 1.88, O at 1.91, O at 1.91, O at 2.04, O at 2.10, O at 2.17 Å", "unpaired_electrons_tried_in_either_method": [0], "starts": {"HSE06": 1, "r²SCAN": 7}, "largest_force_ev_per_angstrom": 0.046}, {"charge": "−1", "unpaired_electrons": 1, "carriers": "on or beside the defect", "lowest_of_the_charges_tried_at_fermi_levels": "above 4.12 eV", "formation_energy_in_r2scan_ev": 4.09, "correction_included_in_hse06_ev": 0.07, "bonds_of_the_added_Nb": "O at 1.96, O at 1.98, O at 1.99, O at 2.04, O at 2.16, O at 2.19 Å", "atoms_with_most_spin": [{"atom": "Nb105", "spin": 0.67}], "unpaired_electrons_tried_in_either_method": [1], "starts": {"HSE06": 1, "r²SCAN": 6}, "largest_force_ev_per_angstrom": 0.045}, {"charge": "−2", "unpaired_electrons": 0, "carriers": "on or beside the defect", "formation_energy_in_r2scan_ev": 8.15, "correction_included_in_hse06_ev": 0.24, "bonds_of_the_added_Nb": "O at 1.96, O at 2.01, O at 2.01, O at 2.01, O at 2.16, O at 2.19 Å", "other_minima": [{"uncorrected_energy_over_this_in_hse06_ev": -0.4, "unpaired_electrons": 2, "carriers": "some trapped elsewhere in the film"}], "unpaired_electrons_tried_in_either_method": [0, 2], "starts": {"HSE06": 2, "r²SCAN": 9}, "largest_force_ev_per_angstrom": 0.019}]}